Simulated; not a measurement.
{"formula": "Ac2MgRhO6", "space_group": "P2_1/c", "property": "electric field gradients and quadrupole couplings", "method": {"name": "r²SCAN", "program": "dft", "known_error": "In our tests on 74 crystals, none a known magnet or with a U, 83 quadrupole couplings lay typically 10% from the measured ones, but small ones can be far off, and in four salts with nearly degenerate d orbitals Fe's Mössbauer splittings were mostly 1.6 to 3 times too large."}, "notes": ["The gradients are for atoms at rest. Vzz is the tensor's principal value of largest size. A coupling is the size of eQVzz/h, for the isotope's tabulated quadrupole moment Q (Stone, IAEA, INDC(NDS)-0833, 2021). A site's number counts its element's sites in the structure's order.", "We haven't compared a gradient at Ac with measurement, so the known error doesn't cover it.", "The gradients are those of the magnetic state, whose order, uneven filling of the orbitals or slight distortion can give a site a gradient or an asymmetry that the structure's symmetry forbids. Where it makes a site's atoms differ, the largest is given. An NQR line leaves out the hyperfine field of that order, which would split it.", "The values leave out spin–orbit coupling.", "The remaining notes are on the crystal's structure and ground state.", "Without a U, r²SCAN can turn an insulating oxide or halide with moments into a metal.", "The magnetic orders were compared without spin–orbit coupling, which is strong on Rh, and can change which is lowest.", "r²SCAN can give a metal moments that are too large, or that the real one lacks, and can choose the wrong order."], "caution": "Some of these results are doubtful; see the notes after them.", "values": {"sites": {"Mg": {"Vzz_1e21_V_per_m2": 0.48, "asymmetry": 0.57, "Vzz_axis": "towards a neighbouring O", "isotope": "25Mg", "quadrupole_coupling_size_MHz": 2.29, "highest_NQR_line_MHz": 0.652}, "Rh": {"Vzz_1e21_V_per_m2": -15.5, "asymmetry": 0.09}, "Ac": {"Vzz_1e21_V_per_m2": -11.4, "asymmetry": 0.56}, "O1": {"Vzz_1e21_V_per_m2": 6.82, "asymmetry": 0.46, "isotope": "17O", "quadrupole_coupling_size_MHz": 4.22, "highest_NQR_line_MHz": 1.22}, "O2": {"Vzz_1e21_V_per_m2": 7.79, "asymmetry": 0.07, "isotope": "17O", "quadrupole_coupling_size_MHz": 4.82, "highest_NQR_line_MHz": 1.44}, "O3": {"Vzz_1e21_V_per_m2": 7.01, "asymmetry": 0.49, "isotope": "17O", "quadrupole_coupling_size_MHz": 4.34, "highest_NQR_line_MHz": 1.25}}}, "structure": {"cell": {"a": 5.72, "b": 5.638, "c": 9.767, "beta": 125.91}, "sites": [["Mg", "2a", 0, 0, 0], ["Rh", "2d", 0.5, 0, 0.5], ["Ac", "4e", 0.253, 0.0059, 0.75], ["O", "4e", 0.1976, 0.0009, 0.2538], ["O", "4e", 0.2753, 0.7419, 0.0324], ["O", "4e", 0.2907, 0.2479, 0.0292]], "relaxed_in": "r²SCAN", "starting_structure": "a calculated one from the Alexandria database"}, "ground_state": {"method": "r²SCAN", "program": "dft", "energy_above_hull_meV_per_atom": 0, "magnetic_order": "ferromagnetic"}, "notes_on_the_results": {"notes": ["At Rh, Ac, O1, O2 and O3, a coarser mesh of k-points may change the gradient by up to a quarter, or by 0.04 × 10²¹ V/m² where it is small."]}, "run_times": {"this_property": ["r²SCAN single point with electric field gradients, 2 runs (20 atoms, spin-polarised): 2.9 min (350 k-points) and 3.8 min (756 k-points) on 16 vCPUs (Intel Xeon)."]}}